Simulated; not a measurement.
{"formula": "Li4InAsO6", "space_group": "C2", "property": "point defect", "of": {"defect": "N on O's site", "site": ["O", "4c", 0.2166, 0.2977, 0.7289]}, "method": {"name": "HSE06 supercell at one k-point, with the atoms held where r²SCAN left them after a search in PBEsol, and corrected for its size", "program": "VASP 6.6.1, with our DFT code for the band gap and the permittivities, and pydefect 0.10.1 for the correction"}, "notes": ["Each charge's spin was chosen at a k-point that splits degenerate levels, and in PBEsol unless another came close there, so a higher one may be the true one. Only the nearest neighbours are listed, so longer bonds may be left out.", "The remaining notes are on the crystal's structure and ground state.", "The gap in r²SCAN is typically 20 to 30% too narrow, by our tests."], "caution": "Some of these results are doubtful; see the notes after them.", "structure": {"cell": {"a": 5.172, "b": 9.079, "c": 5.083, "beta": 109.05}, "sites": [["Li", "2a", 0, 0, 0], ["Li", "2a", 0, 0.2927, 0], ["Li", "2a", 0, 0.6666, 0], ["Li", "2b", 0, 0.819, 0.5], ["In", "2b", 0, 0.4836, 0.5], ["As", "2b", 0, 0.152, 0.5], ["O", "4c", 0.218, 0.0094, 0.729], ["O", "4c", 0.2222, 0.1524, 0.2791], ["O", "4c", 0.2166, 0.2977, 0.7289]], "relaxed_in": "r²SCAN", "starting_structure": "a calculated one from the Open Quantum Materials Database"}, "values": {"host_band_gap_eV": 4.89, "stable_charges": [1, 0, -1], "transition_levels": [{"charges": "+1/0", "above_valence_band_eV": 1.02, "below_conduction_band_eV": 3.87}, {"charges": "0/-1", "above_valence_band_eV": 2.27, "below_conduction_band_eV": 2.62}]}, "ground_state": {"method": "r²SCAN", "program": "our DFT code", "energy_above_hull_meV_per_atom": 89, "magnetic_order": "none"}, "notes_on_the_results": {"notes": ["Charges from +1 to −1 were calculated, in a supercell of 96 atoms whose images lie 10.2 Å apart. There, at one mean-value k-point, away from Γ, VASP relaxed 13 defect structures with PBEsol, and then, with r²SCAN, the best at each charge that the defect held. A relaxation stops, often at its first step in the second functional, once it is predicted to gain under 4 meV more in the first or 8 meV in the second, and that gain is counted. One that runs out of steps may have up to 50 meV left. The size correction (after Kumagai and Oba) uses a static permittivity of 12.1 to 18.3 by axis. Of three sites it is on the one that is lowest at a charge of −1, by 0.00 and 0.06 eV in PBEsol. Its other charges were started only there, and on another site its levels may differ.", "VASP then ran HSE06 on three of the defect's structures and on the perfect cell, with the atoms held. Those are the states that were stable in r²SCAN or might become so, and the hybrid hasn't tested any other charge. The valence-band top is the perfect cell's highest level, moved by r²SCAN's step from its k-point to the true top, and the gap of 4.9 eV is HSE06's by our DFT code.", "As the Fermi level rises through the gap, the defect's charge goes from +1 to 0, then −1. (+1/0) lies 1.02 eV above the valence-band top and 3.87 eV below the conduction-band bottom. (0/−1) lies 2.27 eV above the valence-band top and 2.62 eV below the conduction-band bottom.", "Counting from the valence-band top, the study from r²SCAN's energies, in the same gap, has (+1/0) at 1.18 eV; (0/−1) at 2.37 eV.", "At a charge of −1, it has 1 As at 1.83 Å, 4 Li at 2.01 to 2.24 Å and 1 In at 2.09 Å, where O had 1 As at 1.87 Å, 3 Li at 2.04 to 2.16 Å and 1 In at 2.15 Å. At a charge of 0, with one unpaired electron and 76% of the atoms' spin on one N, it has 1 As at 1.91 Å, 4 Li at 2.08 to 2.40 Å and 1 In at 2.18 Å, where O had 1 As at 1.87 Å, 4 Li at 2.04 to 2.47 Å and 1 In at 2.15 Å. At a charge of +1, with two unpaired electrons and 68% of the atoms' spin on one N, it has 1 As at 1.92 Å, 3 Li at 2.17 to 2.29 Å and 1 In at 2.29 Å, where O had 1 As at 1.87 Å, 3 Li at 2.04 to 2.16 Å and 1 In at 2.15 Å.", "HSE06 often makes so wide a gap too narrow, by a few tenths of an eV or, in the widest, by over 2 eV, so levels may lie further from one edge or both than is given, and one just inside the true gap may be missed."], "on_the_method": {"known_error": "Only two deep acceptors' levels were checked, which were 0.06 and 0.13 eV deeper than measured."}}, "run_times": {"this_property": ["Our DFT code, r²SCAN single point (12 atoms, 100 k-points): 17 s on 4 vCPUs (Intel Xeon).", "Our DFT code, HSE06 single point with band energies (12 atoms, 48 k-points, bands at 1 k-point): 2.2 min on 16 vCPUs (Intel Xeon).", "Our DFT code, r²SCAN single point with band energies (12 atoms, 192 k-points, bands at 4 k-points): 28 s on 4 vCPUs (Intel Xeon).", "Our DFT code, r²SCAN DFPT Γ-point phonons, permittivity and Born charges with their ground state (12 atoms, 100 k-points, further k-points of its own for the field's response): 37 s on 16 vCPUs (Intel Xeon).", "pydefect, finite-size charge corrections, 14 runs: 1 to 2 s each on 4 vCPUs (AMD EPYC), summing to 26 s.", "Its runs, timed or not, include those on the perfect crystal, and the semilocal search for the defect's structures."]}}